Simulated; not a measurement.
{"material": "amorphous Si₅₂Sr₃₅Ca₁₃ oxide", "family": "silicate glasses and oxynitrides", "design": {"base": "Si", "second": "Sr", "second_percent": 35, "third": "Ca", "third_percent": 13, "fourth": null, "fourth_percent": 0, "nitrogen": 0}, "nominal_atomic_percent": {"Ca": 5.16, "O": 60.32, "Si": 20.63, "Sr": 13.89}, "method": "One cell of this glass, which learned potentials quenched from the melt and DFT then relaxed. One cell's values scatter about the glass's. Springs kept the hot anions from pairing. So fast a quench leaves more disorder than a real glass has, and the composition may really crystallise or unmix. VASP then calculated the cells in r²SCAN+rVV10 at one k-point, without spin. A cell counts as relaxed if no force is over 0.15 eV/Å. A learned potential proposes how the ions follow a strain or a field, and directions in which it slides are pinned. That can leave one cell's modulus a fifth too high. The moduli are Voigt's averages, an upper bound. Neighbours are counted within 1.32 times the cation's usual distance to its three nearest anions, and their means are over the cations. The mean bond length averages each kind of bond's median. The formation energy is from the elements' crystals and molecules, whose runs had their own cutoff and k-meshes, with no correction. The electrons' responses are plain r²SCAN's. The spectrum is of independent electrons on a finer mesh, with the empty bands raised by HSE06's shift. Tauc's line is fitted where α is 30,000 to 200,000 per cm, and no gap is given where it ends well below the cells' lowest transitions. The index is at 633 nm, from ε∞ in a finite field, with that spectrum's dispersion.", "check_against_measurements": {"summary": "Against measurements on dense films and bulk glasses of oxides and oxynitrides, this method's mean error, and its root-mean-square error in a change, were: density 1% low and 5% (45 cases); Young's modulus 18% low and 21% (29 cases); index 1% high and 3% (34 cases); dielectric constant κ 3% low and 37% (76 cases); Tauc gap 13% low and 23% (31 cases, and 1 with no value). Over amorphous materials of all sorts, they were 1% high and 2% for 50 bond lengths, and 1% high and 13% for 53 coordination numbers. No formation energy or thermal conductivity was compared.", "properties": {"density": {"bar": "met", "least_change_taken_as_resolved": "12%"}, "Young's modulus": {"bar": "missed, with an error in a change of 21% (23% among films), against a bar of 11% and 64% for predicting no change", "least_change_taken_as_resolved": "26%"}, "refractive index": {"bar": "missed, with an error in a change of 4.1% among films, against a bar of 3.5% and 19% for predicting no change", "least_change_taken_as_resolved": "7%"}, "dielectric constant κ": {"bar": "missed, with an error in a change of 37% (45% among films), against a bar of 15% and 90% for predicting no change", "least_change_taken_as_resolved": "57%"}, "Tauc gap": {"bar": "missed, with an error in a change of 23%, against a bar of 9% and 39% for predicting no change", "least_change_taken_as_resolved": "26%"}, "mean bond length": {"bar": "missed, with an error in a change of 2.7% among films, against a bar of 2% and 22% for predicting no change", "least_change_taken_as_resolved": "4%"}, "mean coordination number": {"bar": "missed, with an error in a change of 13% (15% among films), against a bar of 10% and 69% for predicting no change", "least_change_taken_as_resolved": "17%"}}}, "atoms_in_the_cell": {"Ca": 5, "O": 59, "Si": 20, "Sr": 14}, "density_g_per_cm3": 3.47, "youngs_modulus_gpa": 74.185, "mean_coordination": 5.436, "mean_bond_length_angstrom": 2.203, "formation_energy_ev_per_atom": -3.208, "static_dielectric_constant": 9.003, "refractive_index": 1.651, "tauc_gap_ev": 6.145, "bulk_modulus_gpa": 61.288, "shear_modulus_gpa": 28.571, "electronic_dielectric_constant": 2.682, "hse06_gap_between_levels_at_gamma_ev": 5.29, "failures": [], "structure_from_the_learned_potential": {"cubic_cell_side_angstrom": 11.231, "positions_angstrom": {"Ca": [[7.232, 11.164, 2.694], [4.591, 1.836, 5.315], [7.032, 10.968, 10.566], [1.741, 10.399, 5.233], [9.855, 5.311, 4.914]], "O": [[0.103, 5.703, 3.214], [4.217, 7.637, 1.111], [5.23, 9.853, 0.112], [6.559, 4.293, 11.183], [7.246, 5.873, 5.758], [9.66, 7.971, 7.739], [9.153, 2.249, 5.817], [4.155, 3.354, 2.231], [1.815, 0.421, 3.228], [6.864, 1.94, 9.851], [8.677, 1.702, 3.227], [0.262, 9.172, 3.578], [9.575, 7.525, 2.504], [0.541, 7.099, 0.988], [3.315, 1.101, 1.196], [8.899, 9.785, 3.653], [8.715, 6.977, 9.967], [3.433, 9.117, 7.851], [6.876, 6.146, 3.16], [1.477, 1.716, 10.307], [7.632, 10.088, 6.525], [11.074, 2.226, 1.013], [0.88, 0.016, 8.459], [6.783, 1.776, 5.183], [3.374, 0.068, 9.225], [5.394, 4.352, 4.428], [11.134, 2.886, 7.346], [0.421, 8.983, 6.462], [2.687, 2.21, 8.072], [9.708, 5.342, 1.057], [9.743, 7.725, 5.091], [8.578, 0.287, 0.838], [1.524, 4.175, 0.263], [0.042, 3.453, 4.849], [3.717, 0.095, 6.468], [4.912, 6.193, 9.407], [4.424, 3.109, 10.077], [5.14, 3.066, 7.481], [5.808, 1.919, 0.86], [3.041, 3.422, 4.617], [7.102, 8.216, 8.371], [1.334, 10.544, 0.798], [0.006, 6.205, 6.571], [5.121, 1.007, 3.202], [3.072, 4.604, 8.422], [0.054, 0.796, 5.51], [2.315, 6.821, 9.564], [3.241, 5.534, 3.034], [9.511, 1.363, 8.785], [3.1, 8.468, 5.152], [6.101, 9.12, 2.517], [8.006, 3.982, 4.155], [8.91, 9.727, 9.547], [3.545, 6.67, 7.087], [5.449, 8.512, 6.414], [8.755, 3.865, 8.211], [5.653, 10.51, 8.206], [3.472, 9.827, 2.13], [10.778, 3.472, 9.899]], "Si": [[6.827, 5.139, 4.389], [6.514, 9.363, 7.362], [4.586, 1.778, 1.939], [8.647, 8.244, 9.001], [5.933, 2.874, 10.734], [10.004, 8.617, 3.677], [3.931, 3.2, 8.505], [10.652, 6.367, 1.9], [9.969, 2.89, 8.557], [3.809, 8.184, 6.522], [4.025, 10.656, 7.867], [2.434, 11.098, 1.852], [3.988, 4.27, 3.62], [4.863, 9.092, 1.49], [0.663, 2.922, 11.025], [3.501, 6.191, 8.685], [10.803, 2.278, 5.832], [10.715, 7.717, 6.491], [2.008, 1.0, 8.956], [8.096, 2.374, 4.548]], "Sr": [[7.278, 1.702, 7.553], [10.048, 10.663, 7.228], [1.259, 3.514, 2.755], [1.762, 4.608, 6.328], [2.193, 7.679, 2.942], [10.632, 0.249, 2.827], [3.762, 5.338, 0.424], [10.576, 11.18, 10.661], [8.661, 2.818, 0.958], [11.16, 6.002, 10.15], [6.983, 5.514, 8.246], [7.077, 8.204, 4.508], [2.862, 9.041, 10.525], [7.496, 6.531, 0.891]]}}, "structure_relaxed_by_dft": {"cubic_cell_side_angstrom": 11.196, "positions_angstrom": {"Ca": [[7.213, 11.129, 2.677], [4.559, 1.809, 5.286], [7.017, 10.956, 10.532], [1.742, 10.371, 5.201], [9.811, 5.299, 4.912]], "O": [[0.105, 5.7, 3.225], [4.182, 7.625, 1.101], [5.211, 9.835, 0.086], [6.513, 4.3, 11.181], [7.26, 5.862, 5.749], [9.64, 7.962, 7.722], [9.119, 2.223, 5.809], [4.169, 3.35, 2.234], [1.81, 0.449, 3.214], [6.868, 1.962, 9.827], [8.649, 1.691, 3.218], [0.274, 9.158, 3.558], [9.543, 7.511, 2.49], [0.532, 7.061, 0.968], [3.298, 1.119, 1.175], [8.876, 9.767, 3.649], [8.693, 6.946, 9.943], [3.429, 9.079, 7.828], [6.848, 6.126, 3.152], [1.463, 1.709, 10.271], [7.627, 10.047, 6.487], [11.042, 2.214, 1.028], [0.884, 11.178, 8.441], [6.746, 1.762, 5.17], [3.378, 0.079, 9.203], [5.371, 4.351, 4.449], [11.112, 2.864, 7.333], [0.455, 8.945, 6.453], [2.666, 2.201, 8.034], [9.667, 5.299, 1.075], [9.733, 7.703, 5.079], [8.562, 0.286, 0.845], [1.52, 4.171, 0.266], [0.029, 3.446, 4.834], [3.696, 0.087, 6.444], [4.896, 6.188, 9.381], [4.401, 3.081, 10.057], [5.126, 3.056, 7.461], [5.807, 1.901, 0.862], [3.021, 3.395, 4.602], [7.077, 8.179, 8.34], [1.334, 10.501, 0.791], [11.191, 6.164, 6.579], [5.095, 0.98, 3.192], [3.051, 4.588, 8.409], [0.056, 0.783, 5.489], [2.289, 6.811, 9.525], [3.223, 5.524, 3.034], [9.477, 1.345, 8.752], [3.086, 8.442, 5.115], [6.105, 9.081, 2.478], [7.977, 3.962, 4.145], [8.858, 9.707, 9.52], [3.528, 6.636, 7.049], [5.432, 8.487, 6.379], [8.729, 3.856, 8.175], [5.648, 10.485, 8.169], [3.48, 9.822, 2.13], [10.726, 3.453, 9.885]], "Si": [[6.808, 5.126, 4.389], [6.502, 9.328, 7.328], [4.576, 1.77, 1.931], [8.618, 8.218, 8.979], [5.915, 2.875, 10.711], [9.983, 8.596, 3.668], [3.91, 3.186, 8.483], [10.614, 6.34, 1.898], [9.935, 2.875, 8.532], [3.794, 8.152, 6.488], [4.017, 10.621, 7.845], [2.43, 11.078, 1.84], [3.975, 4.26, 3.623], [4.851, 9.074, 1.467], [0.659, 2.912, 10.999], [3.483, 6.177, 8.656], [10.769, 2.264, 5.816], [10.697, 7.688, 6.483], [1.998, 0.989, 8.926], [8.064, 2.358, 4.54]], "Sr": [[7.245, 1.69, 7.532], [10.022, 10.622, 7.197], [1.247, 3.513, 2.75], [1.755, 4.579, 6.313], [2.186, 7.671, 2.893], [10.599, 0.26, 2.808], [3.754, 5.324, 0.429], [10.535, 11.148, 10.627], [8.633, 2.827, 0.965], [11.129, 5.975, 10.099], [6.972, 5.5, 8.226], [7.069, 8.186, 4.48], [2.834, 9.016, 10.477], [7.467, 6.524, 0.892]]}}, "run_times": ["melt and quench on the learned potential PET-MAD-S 1.6 (with VASP's single points, to correct its pressure), 6 runs (98 to 103 atoms): 4,469 to 6,428 s each on 4 vCPUs (AMD EPYC).", "r²SCAN+rVV10 relaxation in VASP, 6 runs (98 to 103 atoms): 410 to 1,297 s each on 16 vCPUs (AMD EPYC).", "r²SCAN response to a field in VASP, 4 runs (98 to 101 atoms): 1,320 to 2,485 s each on 16 vCPUs (AMD EPYC, Intel Xeon).", "r²SCAN+rVV10 force constants in VASP, 4 runs (98 to 101 atoms): 682 to 1,134 s each on 16 vCPUs (AMD EPYC).", "r²SCAN+rVV10 elastic constants in VASP, 5 runs (98 to 101 atoms): 797 to 1,957 s each on 16 vCPUs (AMD EPYC).", "HSE06 levels in VASP, 4 runs (98 to 101 atoms): 187 to 244 s each on 16 vCPUs (AMD EPYC, Intel Xeon).", "r²SCAN optical spectrum in VASP, 4 runs (98 to 101 atoms): 752 to 1,044 s each on 16 vCPUs (AMD EPYC, Intel Xeon).", "r²SCAN+rVV10 elastic constants in VASP, with no result: 1,032 s on 16 vCPUs (AMD EPYC)."]}